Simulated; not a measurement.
{"formula": "Ti3Ir2Pt", "space_group": "P4/mmm", "property": "relaxed structure and formation energy", "method": {"name": "r²SCAN", "program": "dft", "known_error": "On alloys and other crystals with few anions or none in our tests, it missed measured formation enthalpies by 0.05 eV per atom and volumes by 1.5% on average. Its competing phases and elements may have used any of our builds. Put on one zero, their energies agreed within 0.13 meV per atom in nine of ten, but about one magnetic run in fifty ended in another state."}, "notes": ["A learned potential took the relaxation's first steps, and DFT finished it. No distortion of lower symmetry was looked for, except any that an order of spins or orbitals brings, so the crystal may be unstable against one.", "The values with spin–orbit coupling rest on a further run, with no atom moved and the spins started along c. All the others leave it out.", "The hull is built from a list of measured and predicted phases of these elements, in the same method. Most of those were relaxed by a learned potential and then loosely by DFT, which in a few left the potential's cell as it was.", "In our tests the cohesive energies of 22 transition metals missed by 0.4 eV per atom on average, and a compound carries its elements' errors in proportion.", "The states at the Fermi level are averaged over about 0.1 eV.", "A label such as Ti1 counts that element's sites, in the structure's order.", "The formation energy is relative to ω-Ti (lower in r²SCAN than its usual form), fcc Ir and fcc Pt.", "Our list of phases has no other structure of this formula, so none was compared.", "r²SCAN can give a metal moments that are too large, or that the real one lacks, and can choose the wrong order."], "caution": "Some of these results are doubtful; see the notes after them.", "values": {"formation_energy_eV_per_atom": -0.949, "energy_above_hull_meV_per_atom": 24, "cohesive_energy_eV_per_atom": 6.61, "band_gap_eV": 0.0, "states_at_fermi_level_per_eV_per_atom": 0.72, "unenhanced_sommerfeld_coefficient_mJ_per_K2_per_mol_of_atoms": 1.69, "density_g_per_cm3": 13.27, "volume_Å3_per_atom": 15.09, "magnetic_order": "antiferromagnetic", "kind_of_order_is_decided_in_this_method": false, "net_moment_μB_per_formula_unit": 0.0, "formation_energy_with_spin_orbit_eV_per_atom": -0.94, "band_gap_with_spin_orbit_eV": 0.0, "states_at_fermi_level_with_spin_orbit_per_eV_per_atom": 0.72, "dimensions_of_bonding": 3, "is_polar": false, "nearest_neighbours_Å": {"Ti–Ir": 2.66, "Ti–Pt": 2.8}, "neighbours": {"Ti1": "8 Ir at 2.66 Å and 4 Ti at 2.89 Å [cuboctahedron]", "Ti2": "4 Ir at 2.72 Å, 4 Pt at 2.80 Å and 4 Ti at 2.89 Å [cuboctahedron]", "Ir": "8 Ti (4 at 2.66 and 4 at 2.72 Å) and 4 Ir at 2.89 Å [cuboctahedron]", "Pt": "8 Ti at 2.80 Å and 4 Pt at 2.89 Å [cuboctahedron]"}, "shortest_distances_of_other_pairs_Å": {"Ir–Pt": 3.7}, "lowest_mixture_of_other_formulas": [{"formula": "TiIr", "space_group": "Cmmm", "share_of_atoms": 0.667, "formation_energy_eV_per_atom": -0.957, "structure_is_from": "OQMD"}, {"formula": "TiPt", "space_group": "P2_1/m", "share_of_atoms": 0.333, "formation_energy_eV_per_atom": -1.005, "structure_is_by_analogy": true}], "energy_above_that_mixture_meV_per_atom": 24}, "structure": {"cell": {"a": 2.893, "c": 10.818}, "sites": [["Ti", "1a", 0, 0, 0], ["Ti", "2g", 0, 0, 0.3235], ["Ir", "2h", 0.5, 0.5, 0.1577], ["Pt", "1d", 0.5, 0.5, 0.5]], "relaxed_in": "r²SCAN", "before_relaxation": {"source": "a calculated one from the Alexandria database", "space_group": "P4/mmm", "cell": {"a": 2.911, "c": 10.835}, "sites": [["Ti", "1a", 0, 0, 0], ["Ti", "2g", 0, 0, 0.3234], ["Ir", "2h", 0.5, 0.5, 0.1605], ["Pt", "1d", 0.5, 0.5, 0.5]]}}, "notes_on_the_results": {"notes": ["The magnetic order is undecided, since the lowest states are too close to rank with confidence."]}, "run_times": {"relaxation_and_ground_state": ["The learned potential PET-MAD, first guess at the structure, which DFT may not use (6 atoms): 10 s on 4 vCPUs (AMD EPYC).", "r²SCAN single point, 16 runs: from 7 s (6 atoms, 392 k-points, light settings) to 39 s (12 atoms, 200 k-points, spin-polarised, light settings) on 4 vCPUs (AMD EPYC), summing to 5.4 min.", "r²SCAN single point, 3 runs (spin-polarised): from 17 s (12 atoms, 576 k-points) to 28 s (24 atoms, 128 k-points, light settings) on 16 vCPUs (AMD EPYC), summing to 66 s.", "r²SCAN relaxation, 4 runs (spin-polarised): from 13 s (6 atoms, 400 k-points, 6 steps) to 33 s (12 atoms, 576 k-points, 4 steps) on 16 vCPUs (AMD EPYC), summing to 77 s.", "r²SCAN single point, 4 runs (12 atoms, spin-polarised, light settings): from 29 s (196 k-points) to 38 s (200 k-points) on 4 vCPUs (AMD EPYC), summing to 2.2 min.", "r²SCAN single point with band energies (12 atoms, 576 k-points, bands at 147 k-points, spin-polarised): 32 s on 16 vCPUs (AMD EPYC).", "r²SCAN single point with density of states (12 atoms, 98 k-points, 784-point k-mesh for the density of states, spin-polarised): 15 s on 16 vCPUs (AMD EPYC).", "r²SCAN+SOC single point with density of states (12 atoms, 98 k-points, 784-point k-mesh for the density of states): 41 s on 16 vCPUs (AMD EPYC).", "Together these used 93 vCPU-minutes."]}}